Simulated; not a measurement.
{"material": "W(110) on Ti-ended Ti₃SiC₂(0001) (312 MAX structure)", "family": "metal films on conducting carbides and nitrides", "design": {"metal": "W(110)", "substrate": "Ti3SiC2(0001):Ti"}, "interface": "W(110) on Ti-ended Ti₃SiC₂(0001) (312 MAX structure)", "metal_structure": "bcc", "model": "A clean film on a clean face, at 0 K. It is strained to a common cell with at least six of its atoms to a layer, and never to a smaller one or a multiple of that, even where the two lattices match, so it usually meets the face at many different sites. The work of adhesion is the work to part them, or twice the metal's surface energy if that is less. The contact angle follows from it by the Young–Dupré equation.", "method": "r²SCAN+rVV10 with PAW at 450 eV, in the DFT code. The learned potential PET-MAD searched for the face's reconstruction and the film's placing, and DFT relaxed the lowest that it found, with the ceramic's lower half held and the film's outer layers rigid. There is no dipole correction. Each material's crystal and surface energy, and an insulator's band edges, were calculated once beforehand, and aren't among this design's timed runs.", "check_against_measurements": {"summary": "The work of adhesion was compared with published wetting, mostly read at second hand (Samsonov 1980, Xiao 1996, Nicholas 1998, Frage 2002, and others). Nearly all is of liquid drops, whose works were divided by 0.78, the median ratio of the liquids' measured tensions to the calculated surface energies. Only six pairs on these crystals were scored, too few for a verdict. Changes between Ag, Cu, Co and Ni on TiN were 0.89 J/m² off, against 1.68 for predicting none. The one change of substrate was 2.7 J/m² off, against a single doubtful angle for Co on ZrN, so the least change is supported only for a change of metal. On TiN and TiC, Ag, Cu, Co and Sn came out 0.5 to 1.2 J/m² too high. Pairs that reacted in the laboratory or were disputed were left out, though some are allowed here, such as Co on TiC. The angle was not scored, and the height is unchecked. Those six are all on the rock salt structure. Two that were found later, Cu on Mo₂C and Ag on Ti₂SnC, were missed by 0.1 and 0.2 J/m². The second was calculated to wet fully, so its value is just twice silver's surface energy. The other structures are unchecked, as are films of Sb, Bi and compounds.", "properties": {"work of adhesion": {"bar": "missed, with an error in a change of 1.30 J/m² where at most 0.45 was allowed, on 4 independent changes where 8 were needed", "least_change_taken_as_resolved": "1.5 J/m²"}}}, "warnings": ["This face's ending names its highest atoms, or an ionic crystal's highest cation, which needn't make up its whole outer plane."], "work_of_adhesion_J_per_m2": 5.16, "work_to_part_J_per_m2": 5.16, "work_to_part_before_sides_relax_J_per_m2": 5.33, "work_to_part_by_PET_MAD_J_per_m2": 4.93, "given_back_as_sides_relax_J_per_m2": {"film": 0.08, "ceramic": 0.09}, "contact_angle_degrees": 71, "metal_surface_energy_J_per_m2": 3.91, "ceramic_surface_energy_mean_of_both_faces_J_per_m2": 3.21, "first_layer_above_highest_ceramic_atom_angstrom": 2.45, "first_layer_to_nearest_ceramic_atom": {"W–Ti": {"least_angstrom": 2.62, "mean_angstrom": 2.77, "film_atoms": 6, "film_atoms_near_the_least": 6, "near_means_within_angstrom": 0.35}, "W–C": {"least_angstrom": 3.63, "mean_angstrom": 3.74, "film_atoms": 6, "film_atoms_near_the_least": 6, "near_means_within_angstrom": 0.35}, "W–Si": {"least_angstrom": 9.26, "mean_angstrom": 9.36, "film_atoms": 6, "film_atoms_near_the_least": 6, "near_means_within_angstrom": 0.35}}, "in_the_top_angstrom_of_a_cell_of_the_bare_face": "1 Ti", "area_angstrom2": 40.6, "film_principal_strains": [-0.0116, -0.0315], "angle_as_laid_between_film_shortest_in_plane_bond_and_face_shortest_repeat_degrees": 19.1, "k_mesh": [5, 3, 1], "crystals": ["Ti₃SiC₂ is indexed in P63/mmc, with a = 3.062 Å, c = 17.650 Å, as DFT relaxed it. It started from the Crystallography Open Database's entry 9009647, which PET-MAD relaxed first."], "structure_relaxed_by_PET_MAD": {"cell_angstrom": [[4.592, -2.651, 0.0], [6.123, 5.303, 0.0], [0.0, 0.0, 36.09]], "elements": ["Ti", "Ti", "Ti", "Ti", "Ti", "C", "C", "C", "C", "C", "Ti", "Ti", "Ti", "Ti", "Ti", "C", "C", "C", "C", "C", "Ti", "Ti", "Ti", "Ti", "Ti", "Si", "Si", "Si", "Si", "Si", "Ti", "Ti", "Ti", "Ti", "Ti", "C", "C", "C", "C", "C", "Ti", "Ti", "Ti", "Ti", "Ti", "C", "C", "C", "C", "C", "Ti", "Ti", "Ti", "Ti", "Ti", "Si", "Si", "Si", "Si", "Si", "W", "W", "W", "W", "W", "W", "W", "W", "W", "W", "W", "W", "W", "W", "W", "W", "W", "W", "W", "W", "W", "W", "W", "W"], "positions_angstrom": [[1.445, 0.851, 21.272], [4.619, 0.908, 21.3], [7.725, 0.878, 21.277], [6.112, 3.502, 21.335], [9.168, 3.586, 21.282], [3.047, 1.749, 20.217], [6.15, 1.755, 20.186], [9.201, 1.783, 20.185], [7.628, 4.413, 20.168], [4.576, -0.866, 20.168], [4.594, 2.648, 18.907], [7.654, 2.653, 18.894], [6.112, 5.299, 18.894], [3.055, 0.008, 18.894], [6.129, -0.003, 18.896], [1.528, 0.884, 17.591], [4.591, 0.883, 17.6], [7.656, 0.88, 17.598], [6.12, 3.533, 17.598], [9.18, 3.536, 17.59], [3.062, 1.769, 16.485], [6.121, 1.768, 16.49], [9.182, 1.766, 16.484], [7.65, 4.42, 16.481], [4.589, -0.882, 16.483], [4.596, 2.648, 14.456], [7.648, 2.648, 14.456], [-0.004, -0.002, 14.455], [3.062, 0.002, 14.455], [6.121, 0.005, 14.456], [3.062, 1.768, 12.421], [6.123, 1.768, 12.421], [9.185, 1.768, 12.421], [1.531, -0.884, 12.421], [4.592, -0.884, 12.421], [1.531, 0.884, 11.312], [4.592, 0.884, 11.312], [7.654, 0.884, 11.312], [6.123, 3.535, 11.312], [9.184, 3.535, 11.312], [4.592, 2.651, 10.032], [7.654, 2.651, 10.032], [0.0, -0.0, 10.032], [3.062, -0.0, 10.032], [6.123, -0.0, 10.032], [3.062, 1.767, 8.748], [6.123, 1.767, 8.748], [9.185, 1.767, 8.748], [7.654, 4.419, 8.748], [4.592, -0.884, 8.748], [1.53, 0.884, 7.644], [4.592, 0.884, 7.644], [7.654, 0.884, 7.644], [6.123, 3.535, 7.644], [9.184, 3.535, 7.644], [4.591, 2.65, 5.5], [7.652, 2.65, 5.5], [6.121, 5.301, 5.5], [3.06, -0.002, 5.5], [6.122, -0.002, 5.5], [6.993, 1.17, 23.84], [4.732, 2.501, 23.772], [4.259, -0.227, 23.805], [2.034, 1.178, 23.843], [7.6, 3.789, 23.773], [9.902, 2.458, 23.762], [8.47, 1.809, 26.089], [6.172, 3.151, 26.074], [5.656, 0.497, 26.09], [3.366, 1.808, 26.084], [2.864, -0.86, 26.071], [0.568, 0.478, 26.09], [7.065, 1.148, 28.354], [4.769, 2.474, 28.354], [4.259, -0.177, 28.354], [1.963, 1.148, 28.354], [7.575, 3.8, 28.354], [9.872, 2.474, 28.354], [8.468, 1.811, 30.59], [6.172, 3.137, 30.59], [5.662, 0.486, 30.59], [3.366, 1.811, 30.59], [2.856, -0.84, 30.59], [0.56, 0.486, 30.59]]}, "structure_relaxed_by_DFT": {"cell_angstrom": [[4.592, -2.651, 0.0], [6.123, 5.303, 0.0], [0.0, 0.0, 36.09]], "elements": ["Ti", "Ti", "Ti", "Ti", "Ti", "C", "C", "C", "C", "C", "Ti", "Ti", "Ti", "Ti", "Ti", "C", "C", "C", "C", "C", "Ti", "Ti", "Ti", "Ti", "Ti", "Si", "Si", "Si", "Si", "Si", "Ti", "Ti", "Ti", "Ti", "Ti", "C", "C", "C", "C", "C", "Ti", "Ti", "Ti", "Ti", "Ti", "C", "C", "C", "C", "C", "Ti", "Ti", "Ti", "Ti", "Ti", "Si", "Si", "Si", "Si", "Si", "W", "W", "W", "W", "W", "W", "W", "W", "W", "W", "W", "W", "W", "W", "W", "W", "W", "W", "W", "W", "W", "W", "W", "W"], "positions_angstrom": [[1.438, 0.842, 21.251], [4.609, 0.903, 21.26], [7.714, 0.869, 21.247], [6.109, 3.497, 21.295], [9.157, 3.569, 21.253], [3.042, 1.749, 20.175], [6.14, 1.751, 20.153], [9.189, 1.77, 20.153], [7.628, 4.41, 20.14], [4.569, -0.873, 20.147], [4.591, 2.645, 18.868], [7.645, 2.646, 18.869], [6.104, 5.293, 18.866], [3.047, 0.002, 18.87], [6.121, -0.007, 18.875], [1.522, 0.882, 17.588], [4.585, 0.88, 17.596], [7.65, 0.876, 17.593], [6.116, 3.531, 17.593], [9.176, 3.532, 17.588], [3.058, 1.765, 16.489], [6.119, 1.764, 16.486], [9.178, 1.764, 16.483], [7.646, 4.415, 16.485], [4.587, -0.885, 16.487], [4.592, 2.649, 14.452], [7.648, 2.648, 14.451], [-0.0, 0.001, 14.451], [3.054, 0.002, 14.453], [6.124, -0.005, 14.453], [3.062, 1.768, 12.421], [6.123, 1.768, 12.421], [9.185, 1.768, 12.421], [1.531, -0.884, 12.421], [4.592, -0.884, 12.421], [1.531, 0.884, 11.312], [4.592, 0.884, 11.312], [7.654, 0.884, 11.312], [6.123, 3.535, 11.312], [9.184, 3.535, 11.312], [4.592, 2.651, 10.032], [7.654, 2.651, 10.032], [0.0, -0.0, 10.032], [3.062, -0.0, 10.032], [6.123, -0.0, 10.032], [3.062, 1.767, 8.748], [6.123, 1.767, 8.748], [9.185, 1.767, 8.748], [7.654, 4.419, 8.748], [4.592, -0.884, 8.748], [1.53, 0.884, 7.644], [4.592, 0.884, 7.644], [7.654, 0.884, 7.644], [6.123, 3.535, 7.644], [9.184, 3.535, 7.644], [4.591, 2.65, 5.5], [7.652, 2.65, 5.5], [6.121, 5.301, 5.5], [3.06, -0.002, 5.5], [6.122, -0.002, 5.5], [7.013, 1.184, 23.782], [4.731, 2.514, 23.714], [4.282, -0.216, 23.743], [2.046, 1.167, 23.782], [7.609, 3.795, 23.718], [9.917, 2.468, 23.705], [8.479, 1.819, 26.019], [6.179, 3.152, 26.0], [5.671, 0.5, 26.014], [3.37, 1.813, 26.012], [2.874, -0.843, 25.998], [0.574, 0.48, 26.014], [7.074, 1.153, 28.287], [4.778, 2.479, 28.287], [4.268, -0.172, 28.287], [1.972, 1.153, 28.287], [7.585, 3.805, 28.287], [9.881, 2.479, 28.287], [8.478, 1.816, 30.522], [6.182, 3.142, 30.522], [5.671, 0.49, 30.522], [3.375, 1.816, 30.522], [2.865, -0.835, 30.522], [0.569, 0.49, 30.522]]}, "run_times": ["search of a film's placings with PET-MAD (84 atoms): 38 s on 16 vCPUs (Intel Xeon).", "r²SCAN+rVV10 relaxation of a slab, 5 runs (24 to 84 atoms): 50 to 162 s each on 16 vCPUs (AMD EPYC)."]}